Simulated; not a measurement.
{"formula": "Sr2Rh3PdGa4", "space_group": "P-4m2", "property": "Bader charges", "method": {"name": "r²SCAN, with Bader's analysis of the density", "program": "our DFT code", "known_error": "In our tests on over 100 crystals, our DFT code's and VASP's mean charges of an element differed by 0.01 e in the median, and by about 0.3 e at most, in perchlorates, where our DFT code's match a calculation with all the electrons."}, "notes": ["Sites are numbered by element in the order of the structure's list, and are given only where an element's atoms differ by 0.05 e or more.", "A Bader charge is not an oxidation state: in a salt it's usually smaller, and in an alloy it also counts how the atoms share the space.", "Our own script averages the atoms' charges, and gives any maximum of the density on a bond between two like atoms of a non-metal or metalloid to those atoms.", "Electrons between the atoms, as in an electride, count as an atom's unless the density has a maximum there."], "structure": {"cell": {"a": 4.323, "c": 10.22}, "sites": [["Sr", "2g", 0, 0.5, 0.2471], ["Rh", "1a", 0, 0, 0], ["Rh", "2g", 0, 0.5, 0.6249], ["Pd", "1b", 0.5, 0.5, 0], ["Ga", "1c", 0.5, 0.5, 0.5], ["Ga", "1d", 0, 0, 0.5], ["Ga", "2g", 0, 0.5, 0.873]], "relaxed_in": "r²SCAN", "starting_structure": "a calculated one from the Alexandria database"}, "values": {"mean_charges_e": {"Sr": 1.4, "Rh": -1.01, "Pd": -0.7, "Ga": 0.23}, "charges_of_unlike_sites_e": {"Rh1": -0.78, "Rh2": -1.13, "Ga1": 0.28, "Ga2": 0.29, "Ga3": 0.18}, "mean_basin_volumes_Å3": {"Sr": 17.8, "Rh": 23.3, "Pd": 21.0, "Ga": 16.2}}, "ground_state": {"method": "r²SCAN", "program": "our DFT code", "energy_above_hull_meV_per_atom": 33, "magnetic_order": "none"}, "run_times": {"this_property": ["Our DFT code, r²SCAN single point with Bader charges (10 atoms, 486 k-points): 37 s on 4 vCPUs (AMD EPYC)."]}}